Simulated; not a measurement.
{"formula": "MnZn8", "space_group": "I4/mmm", "property": "Bader charges", "method": {"name": "r²SCAN, with Bader's analysis of the density", "program": "our DFT code", "known_error": "In our tests on over 100 crystals, our DFT code's and VASP's mean charges of an element differed by 0.01 e in the median, and by about 0.3 e at most, in perchlorates, where our DFT code's match a calculation with all the electrons."}, "notes": ["A Bader charge is not an oxidation state: in a salt it's usually smaller, and in an alloy it also counts how the atoms share the space.", "Our own script averages the atoms' charges, and gives any maximum of the density on a bond between two like atoms of a non-metal or metalloid to those atoms.", "Electrons between the atoms, as in an electride, count as an atom's unless the density has a maximum there.", "The remaining notes are on the crystal's structure and ground state.", "r²SCAN can give a metal moments that are too large, or that the real one lacks, and can choose the wrong order."], "caution": "The crystal's structure or ground state is in some doubt; see the notes after the results.", "structure": {"cell": {"a": 8.109, "c": 3.85}, "sites": [["Mn", "2a", 0, 0, 0], ["Zn", "8h", 0.3327, 0.3327, 0], ["Zn", "8i", 0.3345, 0, 0]], "relaxed_in": "r²SCAN", "starting_structure": "a calculated one from the Alexandria database"}, "values": {"mean_charges_e": {"Mn": 0.45, "Zn": -0.06}, "mean_basin_volumes_Å3": {"Mn": 13.0, "Zn": 14.2}}, "ground_state": {"method": "r²SCAN", "program": "our DFT code", "energy_above_hull_meV_per_atom": 24, "magnetic_order": "antiferromagnetic"}, "notes_on_the_results": {"notes": ["The remaining notes are on the crystal's structure and ground state.", "A non-collinear magnetic order, of which none was calculated, is likely to be lower.", "In its magnetic order, a distortion strains the crystal by up to 0.7% and shifts atoms by up to 0.01 Å, which is averaged out in the structure that is given."]}, "run_times": {"this_property": ["Our DFT code, r²SCAN single point with Bader charges (36 atoms, 384 k-points, spin-polarised): 13 min on 16 vCPUs (AMD EPYC)."]}}